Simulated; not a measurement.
{"formula": "FeCo6Si3", "space_group": "P2_1/m", "property": "Bader charges", "method": {"name": "r²SCAN, with Bader's analysis of the density", "program": "our DFT code", "known_error": "In our tests on over 100 crystals, our DFT code's and VASP's mean charges of an element differed by 0.01 e in the median, and by about 0.3 e at most, in perchlorates, where our DFT code's match a calculation with all the electrons."}, "notes": ["Sites are numbered by element in the order of the structure's list, and are given only where an element's atoms differ by 0.05 e or more.", "A Bader charge is not an oxidation state: in a salt it's usually smaller, and in an alloy it also counts how the atoms share the space.", "Our own script averages the atoms' charges, and gives any maximum of the density on a bond between two like atoms of a non-metal or metalloid to those atoms.", "Electrons between the atoms, as in an electride, count as an atom's unless the density has a maximum there.", "The remaining notes are on the crystal's structure and ground state.", "r²SCAN puts the magnetic metals Cr, Fe and Co too low in energy beside many of their compounds, so one that has been made can seem unstable, most of all where that element is among its competing phases.", "r²SCAN can give a metal moments that are too large, or that the real one lacks, and can choose the wrong order."], "values": {"mean_charges_e": {"Fe": 0.42, "Co": -0.28, "Si": 0.42}, "charges_of_unlike_sites_e": {"Co1": -0.35, "Co2": -0.43, "Co3": -0.42, "Co4": -0.34, "Co5": 0.14, "Co6": -0.3, "Si1": 0.36, "Si2": 0.43, "Si3": 0.47}, "mean_basin_volumes_Å3": {"Fe": 10.2, "Co": 10.9, "Si": 10.4}}, "structure": {"cell": {"a": 6.825, "b": 3.912, "c": 8.323, "beta": 105.88}, "sites": [["Fe", "2e", 0.0523, 0.25, 0.3958], ["Co", "2e", 0.1611, 0.25, 0.7043], ["Co", "2e", 0.3628, 0.25, 0.3024], ["Co", "2e", 0.5425, 0.25, 0.9034], ["Co", "2e", 0.7422, 0.25, 0.4933], ["Co", "2e", 0.8496, 0.25, 0.7952], ["Co", "2e", 0.9413, 0.25, 0.0964], ["Si", "2e", 0.2436, 0.25, 0.0077], ["Si", "2e", 0.4549, 0.25, 0.6039], ["Si", "2e", 0.6514, 0.25, 0.1975]], "relaxed_in": "r²SCAN", "starting_structure": "a calculated one from the Alexandria database"}, "ground_state": {"method": "r²SCAN", "program": "our DFT code", "energy_above_hull_meV_per_atom": 75, "magnetic_order": "ferromagnetic"}, "run_times": {"this_property": ["Our DFT code, r²SCAN single point with Bader charges (20 atoms, 420 k-points, spin-polarised): 2.6 min on 16 vCPUs (AMD EPYC)."]}}